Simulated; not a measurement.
{"series": "The hops that limit the travel of guests between the sites in hcp Ti", "what_changes": "the guest", "about": "These values are gathered from the members' own records, and the series may have further members that aren't given here. A pair of members is compared in the methods that have both. The methods disagree on it if two put it in opposite orders, each by more than any stated margin, and it's otherwise too close to tell if one is within that margin. Signs are counted likewise. A percentage is null where the mean size is within the margin. Agreement between methods doesn't show that they're right.", "quantities": [{"quantity": "the migration volume, in Å³", "methods_and_checks": ["Plane-wave PAW DFT, from supercells' stresses, with each method on its own lattice. This kind missed its check against measurements. The main methods missed five measured migration volumes, all small and four of them in metals, by 93% of their mean size on average, and one in its sign. PBEsol came within 15% on average of ten activation volumes of diffusion in Cu, Ag, Au and Al, but those are mostly the vacancy's formation. Five interstitials' anisotropies at rest in bcc metals came within 4% on average, though four were measured only as one range. No compound or saddle's anisotropy was checked. The k-mesh suits the barrier and the migration volume, in which its error mostly cancels, but is coarse for each state's own relaxation volume and dipole. "], "members": [{"member": "an interstitial B", "PBEsol": -1.9, "r²SCAN": -2.2, "RPBE": -1.2}, {"member": "an interstitial F", "PBEsol": 4.7, "r²SCAN": 6.2, "RPBE": 5.5}, {"member": "an interstitial H", "PBEsol": 1.8, "r²SCAN": 2.1, "RPBE": 2.2}, {"member": "an interstitial He", "PBEsol": 0.2, "r²SCAN": 0.1, "RPBE": 0.5}, {"member": "an interstitial N", "PBEsol": 0.6, "r²SCAN": 1.2, "RPBE": 2.5}, {"member": "an interstitial O", "PBEsol": 4.4, "r²SCAN": 5.2, "RPBE": 6.0}], "agreement": {"margin": 0.7, "all methods": {"on_each_member's_sign": {"agree": 4, "disagree": 0, "too_close_to_tell": 2}, "on_each_pair's_order": {"agree": 12, "disagree": 0, "too_close_to_tell": 3}}, "r²SCAN against PBEsol": {"on_each_member's_sign": {"agree": 4, "disagree": 0, "too_close_to_tell": 2}, "on_each_pair's_order": {"agree": 13, "disagree": 0, "too_close_to_tell": 2}, "mean_difference": 0.467, "mean_absolute_difference_as_percent_of_the_mean_size": 26.5, "mean_absolute_difference_in_changes_between_members_as_percent_of_their_mean_size": 25.6}, "RPBE against PBEsol": {"on_each_member's_sign": {"agree": 4, "disagree": 0, "too_close_to_tell": 2}, "on_each_pair's_order": {"agree": 12, "disagree": 0, "too_close_to_tell": 3}, "mean_difference": 0.95, "mean_absolute_difference_as_percent_of_the_mean_size": 41.9, "mean_absolute_difference_in_changes_between_members_as_percent_of_their_mean_size": 25.0}}}]}